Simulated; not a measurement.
{"formula": "Y2Ni3ZnGa4", "space_group": "P-4m2", "property": "Bader charges", "method": {"name": "r²SCAN, with Bader's analysis of the density", "program": "our DFT code", "known_error": "In our tests on over 100 crystals, our DFT code's and VASP's mean charges of an element differed by 0.01 e in the median, and by about 0.3 e at most, in perchlorates, where our DFT code's match a calculation with all the electrons."}, "notes": ["Sites are numbered by element in the order of the structure's list, and are given only where an element's atoms differ by 0.05 e or more.", "A Bader charge is not an oxidation state: in a salt it's usually smaller, and in an alloy it also counts how the atoms share the space.", "Our own script averages the atoms' charges, and gives any maximum of the density on a bond between two like atoms of a non-metal or metalloid to those atoms.", "Electrons between the atoms, as in an electride, count as an atom's unless the density has a maximum there."], "structure": {"cell": {"a": 4.038, "c": 10.083}, "sites": [["Y", "2g", 0, 0.5, 0.257], ["Ni", "1a", 0, 0, 0], ["Ni", "2g", 0, 0.5, 0.6281], ["Zn", "1b", 0.5, 0.5, 0], ["Ga", "1c", 0.5, 0.5, 0.5], ["Ga", "1d", 0, 0, 0.5], ["Ga", "2g", 0, 0.5, 0.8595]], "relaxed_in": "r²SCAN", "starting_structure": "a calculated one from the Alexandria database"}, "values": {"mean_charges_e": {"Y": 1.74, "Ni": -0.76, "Zn": -0.16, "Ga": -0.25}, "charges_of_unlike_sites_e": {"Ni1": -0.53, "Ni2": -0.88, "Ga1": -0.09, "Ga2": -0.1, "Ga3": -0.41}, "mean_basin_volumes_Å3": {"Y": 15.5, "Ni": 16.6, "Zn": 15.8, "Ga": 17.0}}, "ground_state": {"method": "r²SCAN", "program": "our DFT code", "energy_above_hull_meV_per_atom": 36, "magnetic_order": "none"}, "run_times": {"this_property": ["Our DFT code, r²SCAN single point with Bader charges (10 atoms, 576 k-points): 69 s on 4 vCPUs (AMD EPYC)."]}}